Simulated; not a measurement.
{"formula": "CdTcF6", "space_group": "R-3", "property": "magnetocrystalline anisotropy and orbital moments", "method": {"name": "r²SCAN with spin–orbit coupling, in the projected form, by second variation", "program": "dft", "known_error": "On insulators with first-row d³ or high-spin d⁵ ions in our tests, it missed the measured anisotropy by up to 0.35 meV per magnetic atom. On eight of those in the DFT code, second variation missed by up to 0.13 meV, which was half of that crystal's measured value, and gave the wrong sign for one with a tiny anisotropy. r²SCAN has no unique form for spins that can tilt. On 60 random magnets with small cells, in the DFT code but with older PAW data and coarser k-meshes, the spin–orbit part in its multicollinear form, which we trust less, differed from the projected form's by a median of 21%, and had the other sign for 6. In the projected form, second variation came within 10% of self-consistent runs for 56 of the 58 of those that had both."}, "notes": ["These values belong to the calculated collinear order, which may well not be the real one, and another order would have others.", "With 4d and 5d ions we have set three insulators against measurements, whose sizes are uncertain by a factor of two or three. For SrRu₂O₆ and NaOsO₃ r²SCAN gave the measured easy axis, but a smaller size, by up to about five times, or fifteen with canting left out. For (NH₄)₂ReF₆, with rubidium standing in for its ammonium, it gave about twice the size that a powder's susceptibility suggests, and the other sign.", "The anisotropy is for 0 K, and includes the dipolar energy. We haven't tested the orbital moments against measurements.", "The remaining notes are on the crystal's structure and ground state.", "r²SCAN can choose the wrong magnetic order, or give one to a crystal that really has none."], "caution": "Some of these results are doubtful; see the notes after them.", "values": {"anisotropy_constant_MJ_per_m3": -0.43, "anisotropy_energy_meV_per_magnetic_atom": -0.31, "easy_plane_at_right_angles_to": "c", "direction_is_clear_of_the_known_error": false, "field_that_turns_it_out_of_the_plane_T": 3.6, "spin_magnetisation_T": 0.3, "orbital_moments_μB": {"spins along c": {"Tc": -0.054, "F": 0.003}, "spins along a": {"Tc": -0.056, "F": 0.003}}}, "structure": {"cell": {"a": 5.211, "c": 14.716}, "sites": [["Cd", "3a", 0, 0, 0], ["Tc", "3b", 0, 0, 0.5], ["F", "18f", 0.0077, 0.306, 0.5772]], "relaxed_in": "r²SCAN", "starting_structure": "a calculated one from the Alexandria database"}, "ground_state": {"method": "r²SCAN", "program": "dft", "energy_above_hull_meV_per_atom": 0, "magnetic_order": "ferromagnetic", "kind_of_order_is_decided_in_this_method": false}, "notes_on_the_results": {"notes": ["Spin–orbit coupling is added to the collinear state by second variation. In r²SCAN the spin moments within atomic spheres are Tc 1.75, F 0.06 μB. Without spin–orbit coupling, and on a rough k-mesh, the gap is about 2.7 eV.", "The spins come out lying in the plane at right angles to c. Along c they cost 0.310 meV per magnetic atom more, so K = −0.43 MJ/m³. In our tests on insulators semilocal functionals have missed by as much as this K, so which direction is easiest is in some doubt.", "In meV per magnetic atom, the energy along a less that along c is made of −0.308 from spin–orbit coupling in second variation and −0.002 from the dipolar fields between the atoms (without a sample's shape). Half the change in each element's spin–orbit energy is Cd −0.010, Tc −0.296, F −0.007. That splits what two elements cause together equally between them, and would add up to the first part if second order were exact.", "Orbital moments are means over a site's atoms, projected on orthogonalised (Löwdin) atomic orbitals, in second variation, and positive where parallel to the atom's spin.", "As a magnet it has no easy axis, and so no magnetic hardness.", "The dipolar part is summed over the spin density of the run without spin–orbit coupling. It leaves out each atom's field on itself, taking an atom to be all the points that lie nearest to it. With touching spheres as the atoms, it would be −0.004 meV per magnetic atom, in place of −0.002.", "In its projected form, r²SCAN sees the spin density only along the direction that is being tested, so a tilt of the spins away from that direction has no exchange field.", "The finest k-mesh has 784 points, with a smearing of 0.05 eV. The directions are compared by their free energies at that smearing. The PAW data and the cutoff, of 627 eV, are the defaults of the DFT code.", "The remaining notes are on the crystal's structure and ground state.", "The magnetic order is undecided, since the lowest states are too close to rank with confidence.", "The gap depends on the order: in r²SCAN and on the same k-points, another state, with opposed spins and no net moment, has a gap that is 0.12 eV wider.", "Without a U, the gap in r²SCAN of a compound with moments on an open d shell can be several times too narrow."]}, "run_times": {"this_property": ["r²SCAN single point (8 atoms, 98 k-points, spin-polarised): 12 s on 4 vCPUs (Intel Xeon).", "NumPy and SciPy, dipolar sum over the spin density: 5 s on 4 vCPUs (Intel Xeon).", "r²SCAN single point with force-theorem magnetic anisotropy, continued from the converged state, 2 runs (8 atoms, 98 k-points, spin-polarised): 23 s and 77 s (784-point k-mesh for the non-self-consistent bands) on 4 vCPUs (Intel Xeon).", "Together these used 7.8 vCPU-minutes."]}}